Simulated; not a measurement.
{"formula": "BaMn2Sn2", "space_group": "I4/mmm", "property": "surface energy and work function", "of": {"face": "(1 0 3)", "termination": "Mn, with Sn at 0.39 Å beneath it as cut"}, "method": {"name": "r²SCAN on a slab", "program": "dft", "known_error": "In our r²SCAN tests on four faces of Fe and Ni, work functions were 0.25 to 1.0 eV too low, and Fe's mean surface energy matched measurement; other magnets' are untested."}, "notes": ["The slab was started in the crystal's magnetic order, and no other was tried at the face.", "The surface stress is rough: in our test on one face of a metal, it went from 0.8 to 1.9 N/m with the mesh and the thickness.", "The moments are sizes, for each element's outermost atoms, however deep those lie. Each is within a sphere whose radius is about 0.4 of its atom's shortest bond, so a change in that bond at the face changes the value by that alone.", "The slab is bare and stoichiometric. A learned potential (PET-OMat) chose its cut and starting positions, from which r²SCAN relaxed it. A reconstruction may have been missed, and no other thickness was tried.", "The values leave out spin–orbit coupling.", "The remaining notes are on the crystal's structure and ground state.", "r²SCAN can give a metal moments that are too large, or that the real one lacks, and can choose the wrong order.", "r²SCAN's large moments on Mn made several metals' volumes over 5% too large in our tests."], "structure": {"cell": {"a": 4.752, "c": 11.771}, "sites": [["Ba", "2a", 0, 0, 0], ["Mn", "4d", 0, 0.5, 0.25], ["Sn", "4e", 0, 0, 0.3735]], "relaxed_in": "r²SCAN", "starting_structure": "a calculated one from the Materials Project", "slab": {"atoms": 20, "thickness_A": 12.1, "surface_cell": {"a": 4.75, "b": 9.54, "gamma": 104.4}}}, "values": {"surface_energy_J_per_m2": 0.7, "work_function_eV": 3.76, "tensile_surface_stress_averaged_over_directions_N_per_m": 0.3, "outer_atoms_move_out_from_slab_middle_A": {"Mn": -0.37}, "moment_within_spheres_of_topmost_atoms_μB": {"Mn": 4.2}, "their_moment_within_spheres_in_the_crystal_μB": {"Mn": 4.15}}, "ground_state": {"method": "r²SCAN", "program": "dft", "energy_above_hull_meV_per_atom": 0, "magnetic_order": "antiferromagnetic"}, "notes_on_the_results": {"notes": ["The cut breaks 13.7 Ba–Mn (3.78 Å), 9.1 Ba–Sn (3.68 Å), 4.6 Mn–Mn (3.36 Å), 4.6 Mn–Sn (2.79 Å) and 2.3 Sn–Sn (2.98 Å) bonds per nm², for the two new faces together."]}, "run_times": {"this_property": ["The learned potential PET-OMat, first guess at the structure, which DFT may not use (5 atoms): 8 s on 4 vCPUs (AMD EPYC).", "The learned potential PET-OMat, screening and relaxations of candidate slabs, 3 runs (at most 96 atoms): from 32 s (1 face) to 7.3 min (13 faces) on 16 vCPUs (AMD EPYC), summing to 9.0 min.", "r²SCAN relaxation in a fixed cell, 4 runs (spin-polarised, cell with vacuum): from 71 s (20 atoms, 36 k-points, 5 steps) to 2.4 min (30 atoms, 24 k-points, 5 steps) on 16 vCPUs (AMD EPYC), summing to 6.6 min.", "r²SCAN single point, 8 runs (spin-polarised): from 50 s (20 atoms, 81 k-points, cell with vacuum) to 2.6 min (30 atoms, 48 k-points, cell with vacuum) on 16 vCPUs, summing to 12 min.", "r²SCAN single point with band energies (30 atoms, 48 k-points, bands at 17 k-points, spin-polarised, cell with vacuum): 3.2 min on 16 vCPUs (AMD EPYC).", "Together these used 8.2 vCPU-hours.", "These runs were for 4 cuts of its faces together."]}}